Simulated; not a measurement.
{"series": "Wet etching of Si(OH)₂–O in the ring Si(OH)₂O(SiH₂O)₃, with 3 further water molecules", "what_changes": "the etchant", "about": "These values are gathered from the members' own records, and the series may have further members that aren't given here. A pair of members is compared in the methods that have both. The methods disagree on it if two put it in opposite orders, each by more than any stated margin, and it's otherwise too close to tell if one is within that margin. Signs are counted likewise. A percentage is null where the mean size is within the margin. Agreement between methods doesn't show that they're right.", "quantities": [{"quantity": "the free-energy barrier at 25 °C, in kJ/mol, as the largest rise from the separate reactants, their complex or an intermediate", "methods_and_checks": ["Each cluster is a free molecule, whose name gives the bond that breaks after a dash, or as atoms 1 and 2 of its SMILES, and one step's rate isn't a film's etch rate. The functionals' values are def2-TZVPD single points by PySCF 2.15.1, in SMD water unless another continuum is named, on B3LYP-D4's structures, which a learned potential proposed, and with B3LYP-D4's vibrations. Any CCSD(T) is Psi4 1.11's DLPNO, with MP2's correction to the basis limit and ωB97M-V's solvation. The separate reactants are the cluster alone, and the etchant with its waters, each at 1 mol/L but for water, which is pure. Every method's barrier is along the path whose top is the lowest found by ωB97M-V, though it may start from a minimum beside that path, and every method's highest free energy is on that same path, which needn't be the lowest by the other methods. These calculations missed their check against measurements. ωB97M-V's barriers are 13 kJ/mol (17%) off on average for molecules in water, and order 49 of 53 clearly different pairs rightly, but its differences are about as far off as the measured ones are large. Against films' etch rates it's 27 kJ/mol (30%) off for Si, Ge and their compounds, and 44 (54%) too low for metals' oxides. It orders only 24 of 35 clear pairs of films rightly, and wrongly makes nitride faster than silica in dilute HF, and Ge slower than Si in H₂O₂.", {"for": ["OH⁻", "H₃O⁺ (hydrolysis)", "water, helped by H₃PO₄", "water, helped by NH₃", "OH⁻ with N(CH₃)₄⁺"], "about": "Water's own path also runs in such a bath, so a barrier above water's doesn't mean that this etchant slows the step."}, {"for": ["H₃O⁺ (hydrolysis)"], "about": "H₃O⁺ has to stay beside the bond, and one of its own few waters attacks, so its barrier is probably higher than in a bath. "}, {"for": ["two HF", "HF with H₃O⁺", "F⁻ with NH₄⁺", "HF₂⁻ with NH₄⁺", "HF with HCl", "HF with H₃PO₄", "H₃PO₄ with H₃O⁺", "OH⁻ with N(CH₃)₄⁺"], "about": "The etchant's parts start together, and the cost of bringing them together from a dilute bath is left out."}], "members": [{"member": "water", "note": "Associative.", "ωB97M-V": 87.1, "PBE0-D3(BJ)": 84.3, "r²SCAN-D4": 76.1, "LC-ωPBE-D3(BJ)": 84.1, "ωB97M-V in C-PCM": 95.9}, {"member": "OH⁻", "note": "Associative.", "ωB97M-V": 65.3, "PBE0-D3(BJ)": 71.5, "r²SCAN-D4": 65.2, "LC-ωPBE-D3(BJ)": 69.5, "ωB97M-V in C-PCM": 59.1}, {"member": "H₃O⁺ (hydrolysis)", "note": "Associative.", "PBE0-D3(BJ)": 89.5, "r²SCAN-D4": 87.8, "LC-ωPBE-D3(BJ)": 87.8, "ωB97M-V in C-PCM": 97.5}, {"member": "HF", "note": "Associative.", "ωB97M-V": 55.3, "PBE0-D3(BJ)": 61.8, "r²SCAN-D4": 49.2, "LC-ωPBE-D3(BJ)": 60.0}, {"member": "F⁻", "note": "Associative.", "ωB97M-V": 57.9, "PBE0-D3(BJ)": 60.8, "r²SCAN-D4": 49.8, "LC-ωPBE-D3(BJ)": 68.9, "ωB97M-V in C-PCM": 52.7}, {"member": "HF₂⁻", "note": "Associative.", "ωB97M-V": 48.3, "PBE0-D3(BJ)": 56.7, "r²SCAN-D4": 43.7, "LC-ωPBE-D3(BJ)": 59.6, "ωB97M-V in C-PCM": 47.9}, {"member": "two HF", "note": "Associative. Its zero leaves out the coming together of HF and HF from a dilute bath, whose free energy is +4 kJ/mol by ωB97M-V at 1 mol/L, from three waters round each.", "ωB97M-V": 53.6, "PBE0-D3(BJ)": 59.9, "r²SCAN-D4": 50.4, "LC-ωPBE-D3(BJ)": 56.9, "ωB97M-V in C-PCM": 63.4}, {"member": "H₂F₃⁻", "note": "Associative.", "ωB97M-V": 38.6, "PBE0-D3(BJ)": 47.2, "r²SCAN-D4": 31.1, "LC-ωPBE-D3(BJ)": 47.5, "ωB97M-V in C-PCM": 49.4}, {"member": "HF with H₃O⁺", "note": "Associative. Its zero leaves out the coming together of HF and H₃O⁺ from a dilute bath, whose free energy is +21 kJ/mol by ωB97M-V at 1 mol/L, from three waters round each.", "ωB97M-V": 59.2, "PBE0-D3(BJ)": 66.9, "r²SCAN-D4": 56.7, "LC-ωPBE-D3(BJ)": 64.7, "ωB97M-V in C-PCM": 76.8}, {"member": "F⁻ with NH₄⁺", "note": "Associative. Its zero leaves out the coming together of F⁻ and NH₄⁺ from a dilute bath, whose free energy is −6 kJ/mol by ωB97M-V at 1 mol/L, from three waters round each.", "ωB97M-V": 71.4, "PBE0-D3(BJ)": 70.1, "r²SCAN-D4": 64.1, "LC-ωPBE-D3(BJ)": 79.8, "ωB97M-V in C-PCM": 66.6}, {"member": "HF₂⁻ with NH₄⁺", "note": "Associative. Its zero leaves out the coming together of HF₂⁻ and NH₄⁺ from a dilute bath, whose free energy is +11 kJ/mol by ωB97M-V at 1 mol/L, from three waters round each.", "ωB97M-V": 43.3, "PBE0-D3(BJ)": 48.8, "r²SCAN-D4": 39.7, "LC-ωPBE-D3(BJ)": 48.2, "ωB97M-V in C-PCM": 44.9}, {"member": "HF with HCl", "note": "Associative. Its zero leaves out the coming together of Cl⁻, H₃O⁺ and HF from a dilute bath, whose free energy is +45 kJ/mol by ωB97M-V at 1 mol/L, from three waters round each.", "ωB97M-V": 53.7, "PBE0-D3(BJ)": 60.0, "r²SCAN-D4": 52.5, "LC-ωPBE-D3(BJ)": 58.4, "ωB97M-V in C-PCM": 58.0}, {"member": "HF with H₃PO₄", "note": "Associative. Its zero leaves out the coming together of HF and H₃PO₄ from a dilute bath, whose free energy is +3 kJ/mol by ωB97M-V at 1 mol/L, from three waters round each.", "ωB97M-V": 56.3, "PBE0-D3(BJ)": 59.9, "r²SCAN-D4": 50.8, "LC-ωPBE-D3(BJ)": 58.0, "ωB97M-V in C-PCM": 65.5}, {"member": "H₃PO₄", "note": "Associative.", "ωB97M-V": 72.5, "PBE0-D3(BJ)": 72.0, "r²SCAN-D4": 67.6, "LC-ωPBE-D3(BJ)": 68.2, "ωB97M-V in C-PCM": 77.1}, {"member": "H₂PO₄⁻", "note": "Associative.", "ωB97M-V": 68.5, "PBE0-D3(BJ)": 68.7, "r²SCAN-D4": 64.9, "LC-ωPBE-D3(BJ)": 63.0, "ωB97M-V in C-PCM": 71.6}, {"member": "H₃PO₄ with H₃O⁺", "note": "Associative. Its zero leaves out the coming together of H₃PO₄ and H₃O⁺ from a dilute bath, whose free energy is +10 kJ/mol by ωB97M-V at 1 mol/L, from three waters round each.", "ωB97M-V": 75.7, "PBE0-D3(BJ)": 72.6, "r²SCAN-D4": 70.7, "LC-ωPBE-D3(BJ)": 71.8, "ωB97M-V in C-PCM": 86.1}, {"member": "water, helped by H₃PO₄", "note": "Associative.", "ωB97M-V": 93.9, "PBE0-D3(BJ)": 94.5, "r²SCAN-D4": 86.1, "LC-ωPBE-D3(BJ)": 93.3, "ωB97M-V in C-PCM": 105.3}, {"member": "water, helped by NH₃", "note": "Associative.", "ωB97M-V": 62.6, "PBE0-D3(BJ)": 63.4, "r²SCAN-D4": 54.2, "LC-ωPBE-D3(BJ)": 61.4, "ωB97M-V in C-PCM": 68.4}, {"member": "OH⁻ with N(CH₃)₄⁺", "note": "Associative. Its zero leaves out the coming together of C₄H₁₂N⁺ and OH⁻ from a dilute bath, whose free energy is +6 kJ/mol by ωB97M-V at 1 mol/L, from three waters round each.", "ωB97M-V": 52.8, "PBE0-D3(BJ)": 58.2, "r²SCAN-D4": 52.7, "LC-ωPBE-D3(BJ)": 57.2, "ωB97M-V in C-PCM": 49.0}, {"member": "HO₂⁻, keeping its O–O bond", "note": "Associative.", "ωB97M-V": 57.7, "PBE0-D3(BJ)": 62.5, "r²SCAN-D4": 58.9, "LC-ωPBE-D3(BJ)": 62.7, "ωB97M-V in C-PCM": 56.8}]}, {"quantity": "the path's highest free energy above the separate reactants at 25 °C, in kJ/mol", "methods_and_checks": ["Each cluster is a free molecule, whose name gives the bond that breaks after a dash, or as atoms 1 and 2 of its SMILES, and one step's rate isn't a film's etch rate. The functionals' values are def2-TZVPD single points by PySCF 2.15.1, in SMD water unless another continuum is named, on B3LYP-D4's structures, which a learned potential proposed, and with B3LYP-D4's vibrations. Any CCSD(T) is Psi4 1.11's DLPNO, with MP2's correction to the basis limit and ωB97M-V's solvation. The separate reactants are the cluster alone, and the etchant with its waters, each at 1 mol/L but for water, which is pure. Every method's barrier is along the path whose top is the lowest found by ωB97M-V, though it may start from a minimum beside that path, and every method's highest free energy is on that same path, which needn't be the lowest by the other methods. These calculations missed their check against measurements. ωB97M-V's barriers are 13 kJ/mol (17%) off on average for molecules in water, and order 49 of 53 clearly different pairs rightly, but its differences are about as far off as the measured ones are large. Against films' etch rates it's 27 kJ/mol (30%) off for Si, Ge and their compounds, and 44 (54%) too low for metals' oxides. It orders only 24 of 35 clear pairs of films rightly, and wrongly makes nitride faster than silica in dilute HF, and Ge slower than Si in H₂O₂.", {"for": ["OH⁻", "H₃O⁺ (hydrolysis)", "water, helped by H₃PO₄", "water, helped by NH₃", "OH⁻ with N(CH₃)₄⁺"], "about": "Water's own path also runs in such a bath, so a barrier above water's doesn't mean that this etchant slows the step."}, {"for": ["H₃O⁺ (hydrolysis)"], "about": "H₃O⁺ has to stay beside the bond, and one of its own few waters attacks, so its barrier is probably higher than in a bath. "}, {"for": ["two HF", "HF with H₃O⁺", "F⁻ with NH₄⁺", "HF₂⁻ with NH₄⁺", "HF with HCl", "HF with H₃PO₄", "H₃PO₄ with H₃O⁺", "OH⁻ with N(CH₃)₄⁺"], "about": "The etchant's parts start together, and the cost of bringing them together from a dilute bath is left out."}], "members": [{"member": "water", "ωB97M-V": 87.1, "PBE0-D3(BJ)": 84.3, "r²SCAN-D4": 76.1, "LC-ωPBE-D3(BJ)": 84.1, "ωB97M-V in C-PCM": 95.9}, {"member": "OH⁻", "ωB97M-V": 42.3, "PBE0-D3(BJ)": 47.9, "r²SCAN-D4": 38.7, "LC-ωPBE-D3(BJ)": 49.5, "ωB97M-V in C-PCM": 35.4}, {"member": "H₃O⁺ (hydrolysis)", "PBE0-D3(BJ)": 89.5, "r²SCAN-D4": 87.8, "LC-ωPBE-D3(BJ)": 87.8, "ωB97M-V in C-PCM": 97.5}, {"member": "HF", "ωB97M-V": 55.3, "PBE0-D3(BJ)": 61.8, "r²SCAN-D4": 49.2, "LC-ωPBE-D3(BJ)": 60.0}, {"member": "F⁻", "ωB97M-V": 57.9, "PBE0-D3(BJ)": 60.8, "r²SCAN-D4": 49.8, "LC-ωPBE-D3(BJ)": 68.9, "ωB97M-V in C-PCM": 52.7}, {"member": "HF₂⁻", "ωB97M-V": 48.3, "PBE0-D3(BJ)": 56.7, "r²SCAN-D4": 43.7, "LC-ωPBE-D3(BJ)": 59.6, "ωB97M-V in C-PCM": 47.9}, {"member": "two HF", "ωB97M-V": 53.6, "PBE0-D3(BJ)": 59.9, "r²SCAN-D4": 50.4, "LC-ωPBE-D3(BJ)": 56.9, "ωB97M-V in C-PCM": 63.4}, {"member": "H₂F₃⁻", "ωB97M-V": 38.6, "PBE0-D3(BJ)": 47.2, "r²SCAN-D4": 31.1, "LC-ωPBE-D3(BJ)": 47.5, "ωB97M-V in C-PCM": 49.4}, {"member": "HF with H₃O⁺", "ωB97M-V": 59.2, "PBE0-D3(BJ)": 66.9, "r²SCAN-D4": 56.7, "LC-ωPBE-D3(BJ)": 64.7, "ωB97M-V in C-PCM": 76.8}, {"member": "F⁻ with NH₄⁺", "ωB97M-V": 71.4, "PBE0-D3(BJ)": 70.1, "r²SCAN-D4": 64.1, "LC-ωPBE-D3(BJ)": 79.8, "ωB97M-V in C-PCM": 66.6}, {"member": "HF₂⁻ with NH₄⁺", "ωB97M-V": 43.3, "PBE0-D3(BJ)": 48.8, "r²SCAN-D4": 39.7, "LC-ωPBE-D3(BJ)": 48.2, "ωB97M-V in C-PCM": 44.9}, {"member": "HF with HCl", "ωB97M-V": 53.7, "PBE0-D3(BJ)": 60.0, "r²SCAN-D4": 52.5, "LC-ωPBE-D3(BJ)": 58.4, "ωB97M-V in C-PCM": 58.0}, {"member": "HF with H₃PO₄", "ωB97M-V": 56.3, "PBE0-D3(BJ)": 59.9, "r²SCAN-D4": 50.8, "LC-ωPBE-D3(BJ)": 58.0, "ωB97M-V in C-PCM": 65.5}, {"member": "H₃PO₄", "ωB97M-V": 72.5, "PBE0-D3(BJ)": 72.0, "r²SCAN-D4": 67.6, "LC-ωPBE-D3(BJ)": 68.2, "ωB97M-V in C-PCM": 77.1}, {"member": "H₂PO₄⁻", "ωB97M-V": 68.5, "PBE0-D3(BJ)": 68.7, "r²SCAN-D4": 64.9, "LC-ωPBE-D3(BJ)": 63.0, "ωB97M-V in C-PCM": 71.6}, {"member": "H₃PO₄ with H₃O⁺", "ωB97M-V": 75.7, "PBE0-D3(BJ)": 72.6, "r²SCAN-D4": 70.7, "LC-ωPBE-D3(BJ)": 71.8, "ωB97M-V in C-PCM": 86.1}, {"member": "water, helped by H₃PO₄", "ωB97M-V": 93.9, "PBE0-D3(BJ)": 94.5, "r²SCAN-D4": 86.1, "LC-ωPBE-D3(BJ)": 93.3, "ωB97M-V in C-PCM": 105.3}, {"member": "water, helped by NH₃", "ωB97M-V": 62.6, "PBE0-D3(BJ)": 63.4, "r²SCAN-D4": 54.2, "LC-ωPBE-D3(BJ)": 61.4, "ωB97M-V in C-PCM": 68.4}, {"member": "OH⁻ with N(CH₃)₄⁺", "ωB97M-V": 32.6, "PBE0-D3(BJ)": 35.8, "r²SCAN-D4": 29.3, "LC-ωPBE-D3(BJ)": 38.1, "ωB97M-V in C-PCM": 25.0}, {"member": "HO₂⁻, keeping its O–O bond", "ωB97M-V": 51.6, "PBE0-D3(BJ)": 54.9, "r²SCAN-D4": 47.7, "LC-ωPBE-D3(BJ)": 59.6, "ωB97M-V in C-PCM": 46.5}]}, {"quantity": "the free energy of the whole reaction with the neutral reagent, between separate molecules with no explicit water at 25 °C, in kJ/mol", "methods_and_checks": ["Each cluster is a free molecule, whose name gives the bond that breaks after a dash, or as atoms 1 and 2 of its SMILES, and one step's rate isn't a film's etch rate. The functionals' values are def2-TZVPD single points by PySCF 2.15.1, in SMD water unless another continuum is named, on B3LYP-D4's structures, which a learned potential proposed, and with B3LYP-D4's vibrations. Any CCSD(T) is Psi4 1.11's DLPNO, with MP2's correction to the basis limit and ωB97M-V's solvation. The separate reactants are the cluster alone, and the etchant with its waters, each at 1 mol/L but for water, which is pure.", "Against eight measured equilibria, ωB97M-V's net reactions are 28 kJ/mol (109%) too favourable for the four in which HF replaces a borate's OH, and 6 (47%) off on average for the rest.", {"for": ["HF"], "about": "Against the NBS tables (Wagman et al., J. Phys. Chem. Ref. Data 11, Suppl. 2, 1982), ωB97M-V in SMD hydrates a lone HF 14 kJ/mol (43%) too weakly, and a water 4 kJ/mol (16%) too strongly, which by itself makes the side with HF too high."}], "members": [{"member": "water", "ωB97M-V": 27.7, "PBE0-D3(BJ)": 26.9, "r²SCAN-D4": 25.2, "LC-ωPBE-D3(BJ)": 29.2, "CCSD(T)": 32.8, "ωB97M-V in C-PCM": 27.3}, {"member": "HF", "ωB97M-V": -5.7, "PBE0-D3(BJ)": -5.5, "r²SCAN-D4": -10.5, "LC-ωPBE-D3(BJ)": -3.1, "CCSD(T)": -1.9, "ωB97M-V in C-PCM": -3.5}, {"member": "H₃PO₄", "ωB97M-V": 24.2, "PBE0-D3(BJ)": 17.9, "r²SCAN-D4": 19.2, "LC-ωPBE-D3(BJ)": 21.2, "CCSD(T)": 27.4, "ωB97M-V in C-PCM": 27.1}], "agreement": {"margin": 4.0, "all methods": {"on_each_member's_sign": {"agree": 2, "disagree": 0, "too_close_to_tell": 1}, "on_each_pair's_order": {"agree": 2, "disagree": 0, "too_close_to_tell": 1}}, "PBE0-D3(BJ) against ωB97M-V": {"on_each_member's_sign": {"agree": 3, "disagree": 0}, "on_each_pair's_order": {"agree": 2, "disagree": 0, "too_close_to_tell": 1}, "mean_difference": -2.3, "mean_absolute_difference_as_percent_of_the_mean_size": 12.7, "mean_absolute_difference_in_changes_between_members_as_percent_of_their_mean_size": 19.5}, "r²SCAN-D4 against ωB97M-V": {"on_each_member's_sign": {"agree": 3, "disagree": 0}, "on_each_pair's_order": {"agree": 2, "disagree": 0, "too_close_to_tell": 1}, "mean_difference": -4.1, "mean_absolute_difference_as_percent_of_the_mean_size": 21.4, "mean_absolute_difference_in_changes_between_members_as_percent_of_their_mean_size": 7.5}, "LC-ωPBE-D3(BJ) against ωB97M-V": {"on_each_member's_sign": {"agree": 2, "disagree": 0, "too_close_to_tell": 1}, "on_each_pair's_order": {"agree": 2, "disagree": 0, "too_close_to_tell": 1}, "mean_difference": 0.367, "mean_absolute_difference_as_percent_of_the_mean_size": 12.3, "mean_absolute_difference_in_changes_between_members_as_percent_of_their_mean_size": 16.8}, "CCSD(T) against ωB97M-V": {"on_each_member's_sign": {"agree": 2, "disagree": 0, "too_close_to_tell": 1}, "on_each_pair's_order": {"agree": 2, "disagree": 0, "too_close_to_tell": 1}, "mean_difference": 4.03, "mean_absolute_difference_as_percent_of_the_mean_size": 21.0, "mean_absolute_difference_in_changes_between_members_as_percent_of_their_mean_size": 5.7}, "ωB97M-V in C-PCM against ωB97M-V": {"on_each_member's_sign": {"agree": 2, "disagree": 0, "too_close_to_tell": 1}, "on_each_pair's_order": {"agree": 2, "disagree": 0, "too_close_to_tell": 1}, "mean_difference": 1.57, "mean_absolute_difference_as_percent_of_the_mean_size": 9.5, "mean_absolute_difference_in_changes_between_members_as_percent_of_their_mean_size": 9.9}}}]}